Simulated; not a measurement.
{"series": "Cl in place of Ni at the interfaces of NiSi2 (fluorite)", "what_changes": "the other material or the faces that meet", "about": "These values are gathered from the members' own records, and the series may have further members that aren't given here. A pair of members is compared in the methods that have both. The methods disagree on it if two put it in opposite orders, each by more than any stated margin, and it's otherwise too close to tell if one is within that margin. Signs are counted likewise. A percentage is null where the mean size is within the margin. Agreement between methods doesn't show that they're right.", "quantities": [{"quantity": "segregation energy, in eV: the guest's lowest form at the interface less its lowest in the bulk, so negative where it's bound", "methods_and_checks": ["r²SCAN relaxations, from a learned potential's search, with the other methods as single points on those structures, scaled to their own lattices. They're at 0 K, with one guest in a small periodic cell. A guest is kept to its named sort of site, in the bulk too, though it may prefer another. In our tests on 6 cases at interfaces, twice the area moved the lowest segregation energy by 0.04 eV on average (8% of the mean size, and at most 0.11 eV), and the change in the work of separation by 0.07 eV on average (8% of the mean size, and at most 0.18 eV). Harder searches on other potentials found a form over 0.05 eV lower, in the bulk or at the interface, in none of 20 random cases, and on the faces in 4 of 20. None of those tests had a compound wire or SiO2. Too few measurements could be compared to pass or fail our segregation energies at interfaces. Against the only one, a loosely measured enthalpy at Al's interface with Al₂O₃, r²SCAN bound the guest too weakly, by 57% of the measured size."], "members": [{"member": "metastable form of the coincidence interface of Si-terminated NiSi2(111) with N-terminated TiN(111)", "note": "The clean interface is only metastable. ", "r²SCAN": -4.3, "PBEsol": -4.09, "RPBE": -3.8}, {"member": "coincidence interface of Si-terminated NiSi2(111) with Si-terminated 3C-SiC(111)", "r²SCAN": -2.71, "PBEsol": -2.23, "RPBE": -2.49}, {"member": "coincidence interface of Si-terminated NiSi2(111) with N-terminated TiN(111)", "note": "The clean interface already has Si on a site of the crystal's Ni (1.7 Å from the plane) and Ni on a site of the crystal's Si (4.1 Å from the plane). Sites here are named by their atoms in the clean cell. So a guest or vacancy in such an atom's place is really on the other sublattice, and its binding includes that antisite's removal, while the other element in its place restores the crystal's order.", "r²SCAN": -3.86, "PBEsol": -3.65, "RPBE": -3.44}, {"member": "coincidence interface of Si-terminated NiSi2(111) with Ti-terminated TiN(111)", "r²SCAN": -3.08, "PBEsol": -2.9, "RPBE": -2.78}, {"member": "coincidence interface of Si-terminated NiSi2(111) with Ta-terminated WC-type TaN(0001)", "r²SCAN": -2.6, "PBEsol": -2.47, "RPBE": -2.42}, {"member": "metastable form of the coincidence interface of Si-terminated NiSi2(111) with O-terminated α-quartz SiO2(0001)", "note": "The clean interface is only metastable. A form at the interface that relaxed about 0.1 eV lower isn't counted, since in it the host slid or rebuilt. A form at the interface that relaxed about 0.8 eV lower isn't counted, since in it the guest and another defect lie apart. The clean interface already has Ni on a site of the crystal's Si (2.4 Å from the plane). Sites here are named by their atoms in the clean cell. So a guest or vacancy in such an atom's place is really on the other sublattice, and its binding includes that antisite's removal, while the other element in its place restores the crystal's order.", "r²SCAN": -5.67, "PBEsol": -4.88, "RPBE": -4.78}, {"member": "coincidence interface of Si-terminated NiSi2(111) with O-terminated α-quartz SiO2(0001)", "note": "The clean interface already has Ni on a site of the crystal's Si (4.9 Å from the plane). Sites here are named by their atoms in the clean cell. So a guest or vacancy in such an atom's place is really on the other sublattice, and its binding includes that antisite's removal, while the other element in its place restores the crystal's order.", "r²SCAN": -6.0, "PBEsol": -5.18, "RPBE": -5.06}], "agreement": {"margin": 0.05, "all methods": {"on_each_member's_sign": {"agree": 7, "disagree": 0}, "on_each_pair's_order": {"agree": 20, "disagree": 1}}, "PBEsol against r²SCAN": {"on_each_member's_sign": {"agree": 7, "disagree": 0}, "on_each_pair's_order": {"agree": 20, "disagree": 1}, "mean_difference": 0.403, "mean_absolute_difference_as_percent_of_the_mean_size": 10.0, "mean_absolute_difference_in_changes_between_members_as_percent_of_their_mean_size": 20.5}, "RPBE against r²SCAN": {"on_each_member's_sign": {"agree": 7, "disagree": 0}, "on_each_pair's_order": {"agree": 21, "disagree": 0}, "mean_difference": 0.493, "mean_absolute_difference_as_percent_of_the_mean_size": 12.2, "mean_absolute_difference_in_changes_between_members_as_percent_of_their_mean_size": 22.0}}}, {"quantity": "change in the ideal work of separation, in eV for each guest, when the interface is parted into two free faces, with the guest on the face of the wire", "methods_and_checks": ["r²SCAN relaxations, from a learned potential's search, with the other methods as single points on those structures, scaled to their own lattices. They're at 0 K, with one guest in a small periodic cell. A guest is kept to its named sort of site, in the bulk too, though it may prefer another. In our tests on 6 cases at interfaces, twice the area moved the lowest segregation energy by 0.04 eV on average (8% of the mean size, and at most 0.11 eV), and the change in the work of separation by 0.07 eV on average (8% of the mean size, and at most 0.18 eV). Harder searches on other potentials found a form over 0.05 eV lower, in the bulk or at the interface, in none of 20 random cases, and on the faces in 4 of 20. None of those tests had a compound wire or SiO2. This sort missed its lab check, of the sign of a guest's effect on adhesion. With the guest in the lowest form that counted on either face, r²SCAN (in some cases r²SCAN+rVV10) had the right sign in 12 of 13 cases where it lowers a measured adhesion, and in 6 of 11 where it raises one (3 of 11 before we found values on oxides' faces unsound, and stopped counting them). With the guest kept on the wire's face those were 9 of 13 and 9 of 11. Most of the measurements are loose, and a bare face can be far more reactive than a real one."], "members": [{"member": "metastable form of the coincidence interface of Si-terminated NiSi2(111) with N-terminated TiN(111)", "note": "The clean interface is only metastable. Relaxed again without the guest, the host of the form on the NiSi2 ends in another form, 0.24 eV below the clean parted cell in r²SCAN. The guest's energies there count from that host. If it takes that form only once the guest has gone, they're too high by as much. A form on the faces that relaxed about 2.2 eV lower isn't counted, since in it the guest and another defect lie apart. The clean NiSi2 parts more easily within itself, so this isn't where the joint would break, and its own atoms may also gain by staying on the other face. So its faces are metastable, and the value of a guest that disturbs them is unsure by up to about 1.4 eV.", "r²SCAN": -1.17, "PBEsol": -0.67, "RPBE": -1.17}, {"member": "coincidence interface of Si-terminated NiSi2(111) with Si-terminated 3C-SiC(111)", "note": "In r²SCAN, PBEsol and RPBE, on the faces, the cell without the guest is magnetic, and the guest can change its moments. The clean NiSi2 parts more easily within itself, so this isn't where the joint would break, and its own atoms may also gain by staying on the other face. ", "r²SCAN": -2.87, "PBEsol": -2.6, "RPBE": -2.54}, {"member": "coincidence interface of Si-terminated NiSi2(111) with N-terminated TiN(111)", "note": "Relaxed again without the guest, the host of the form on the NiSi2 ends in another form, 1.05 eV below the clean parted cell in r²SCAN. The guest's energies there count from that host. If it takes that form only once the guest has gone, they're too high by as much. The clean NiSi2 parts more easily within itself, so this isn't where the joint would break, and its own atoms may also gain by staying on the other face. So its faces are metastable, and the value of a guest that disturbs them is unsure by up to about 1.1 eV. The clean interface already has Si on a site of the crystal's Ni (1.7 Å from the plane) and Ni on a site of the crystal's Si (4.1 Å from the plane). Sites here are named by their atoms in the clean cell. So a guest or vacancy in such an atom's place is really on the other sublattice, and its binding includes that antisite's removal, while the other element in its place restores the crystal's order.", "r²SCAN": -2.74, "PBEsol": -2.16, "RPBE": -2.46}, {"member": "coincidence interface of Si-terminated NiSi2(111) with Ti-terminated TiN(111)", "note": "In r²SCAN, PBEsol and RPBE, on the faces, the cell without the guest is magnetic, and the guest can change its moments. The clean NiSi2 parts more easily within itself, so this isn't where the joint would break, and its own atoms may also gain by staying on the other face.", "r²SCAN": -2.48, "PBEsol": -1.91, "RPBE": -2.23}, {"member": "coincidence interface of Si-terminated NiSi2(111) with Ta-terminated WC-type TaN(0001)", "note": "In r²SCAN, on the faces, the cell without the guest is magnetic, which may be an artefact. The clean NiSi2 parts more easily within itself, so this isn't where the joint would break, and its own atoms may also gain by staying on the other face.", "r²SCAN": -2.95, "PBEsol": -2.33, "RPBE": -2.58}, {"member": "metastable form of the coincidence interface of Si-terminated NiSi2(111) with O-terminated α-quartz SiO2(0001)", "note": "The clean interface is only metastable. A form at the interface that relaxed about 0.1 eV lower isn't counted, since in it the host slid or rebuilt. A form at the interface that relaxed about 0.8 eV lower isn't counted, since in it the guest and another defect lie apart. In r²SCAN, PBEsol and RPBE, on the faces, the cell without the guest is magnetic, and the guest can change its moments. The clean NiSi2 parts more easily within itself, so this isn't where the joint would break, and its own atoms may also gain by staying on the other face. So its faces are metastable, and the value of a guest that disturbs them is unsure by up to about 1.2 eV. The bare oxygen-rich face is far more reactive than a real one, and the lowest way of pairing its oxygens wasn't searched for. The clean interface already has Ni on a site of the crystal's Si (2.4 Å from the plane). Sites here are named by their atoms in the clean cell. So a guest or vacancy in such an atom's place is really on the other sublattice, and its binding includes that antisite's removal, while the other element in its place restores the crystal's order.", "r²SCAN": -1.51, "PBEsol": -1.44, "RPBE": -1.55}, {"member": "coincidence interface of Si-terminated NiSi2(111) with O-terminated α-quartz SiO2(0001)", "note": "A form on the faces that relaxed about 0.5 eV lower isn't counted, since in it the guest and another defect lie apart. The clean NiSi2 parts more easily within itself, so this isn't where the joint would break, and its own atoms may also gain by staying on the other face. The bare oxygen-rich face is far more reactive than a real one, and the lowest way of pairing its oxygens wasn't searched for. The clean interface already has Ni on a site of the crystal's Si (4.9 Å from the plane). Sites here are named by their atoms in the clean cell. So a guest or vacancy in such an atom's place is really on the other sublattice, and its binding includes that antisite's removal, while the other element in its place restores the crystal's order.", "r²SCAN": -1.25, "PBEsol": -1.13, "RPBE": -1.42}], "agreement": {"margin": 0.05, "all methods": {"on_each_member's_sign": {"agree": 7, "disagree": 0}, "on_each_pair's_order": {"agree": 20, "disagree": 1}}, "PBEsol against r²SCAN": {"on_each_member's_sign": {"agree": 7, "disagree": 0}, "on_each_pair's_order": {"agree": 20, "disagree": 1}, "mean_difference": 0.39, "mean_absolute_difference_as_percent_of_the_mean_size": 18.2, "mean_absolute_difference_in_changes_between_members_as_percent_of_their_mean_size": 29.3}, "RPBE against r²SCAN": {"on_each_member's_sign": {"agree": 7, "disagree": 0}, "on_each_pair's_order": {"agree": 20, "disagree": 0, "too_close_to_tell": 1}, "mean_difference": 0.146, "mean_absolute_difference_as_percent_of_the_mean_size": 9.6, "mean_absolute_difference_in_changes_between_members_as_percent_of_their_mean_size": 26.9}}}, {"quantity": "change in the ideal work of separation, in eV for each guest, when the interface is parted into two free faces, with the guest on the face of the other material", "methods_and_checks": ["r²SCAN relaxations, from a learned potential's search, with the other methods as single points on those structures, scaled to their own lattices. They're at 0 K, with one guest in a small periodic cell. A guest is kept to its named sort of site, in the bulk too, though it may prefer another. In our tests on 6 cases at interfaces, twice the area moved the lowest segregation energy by 0.04 eV on average (8% of the mean size, and at most 0.11 eV), and the change in the work of separation by 0.07 eV on average (8% of the mean size, and at most 0.18 eV). Harder searches on other potentials found a form over 0.05 eV lower, in the bulk or at the interface, in none of 20 random cases, and on the faces in 4 of 20. None of those tests had a compound wire or SiO2. This sort missed its lab check, of the sign of a guest's effect on adhesion. With the guest in the lowest form that counted on either face, r²SCAN (in some cases r²SCAN+rVV10) had the right sign in 12 of 13 cases where it lowers a measured adhesion, and in 6 of 11 where it raises one (3 of 11 before we found values on oxides' faces unsound, and stopped counting them). With the guest kept on the wire's face those were 9 of 13 and 9 of 11. Most of the measurements are loose, and a bare face can be far more reactive than a real one."], "members": [{"member": "coincidence interface of Si-terminated NiSi2(111) with Si-terminated 3C-SiC(111)", "note": "In r²SCAN, PBEsol and RPBE, on the faces, the cell without the guest is magnetic, and the guest can change its moments. The clean NiSi2 parts more easily within itself, so this isn't where the joint would break, and its own atoms may also gain by staying on the other face. ", "r²SCAN": -3.95, "PBEsol": -3.74, "RPBE": -3.61}, {"member": "coincidence interface of Si-terminated NiSi2(111) with Ti-terminated TiN(111)", "note": "In r²SCAN, PBEsol and RPBE, on the faces, the cell without the guest is magnetic, and the guest can change its moments. The clean NiSi2 parts more easily within itself, so this isn't where the joint would break, and its own atoms may also gain by staying on the other face.", "r²SCAN": -4.01, "PBEsol": -3.62, "RPBE": -3.69}, {"member": "coincidence interface of Si-terminated NiSi2(111) with Ta-terminated WC-type TaN(0001)", "note": "In r²SCAN, on the faces, the cell without the guest is magnetic, which may be an artefact. The clean NiSi2 parts more easily within itself, so this isn't where the joint would break, and its own atoms may also gain by staying on the other face.", "r²SCAN": -4.45, "PBEsol": -3.88, "RPBE": -3.87}], "agreement": {"margin": 0.05, "all methods": {"on_each_member's_sign": {"agree": 3, "disagree": 0}, "on_each_pair's_order": {"agree": 2, "disagree": 1}}, "PBEsol against r²SCAN": {"on_each_member's_sign": {"agree": 3, "disagree": 0}, "on_each_pair's_order": {"agree": 2, "disagree": 1}, "mean_difference": 0.39, "mean_absolute_difference_as_percent_of_the_mean_size": 9.4, "mean_absolute_difference_in_changes_between_members_as_percent_of_their_mean_size": 72.0}, "RPBE against r²SCAN": {"on_each_member's_sign": {"agree": 3, "disagree": 0}, "on_each_pair's_order": {"agree": 3, "disagree": 0}, "mean_difference": 0.413, "mean_absolute_difference_as_percent_of_the_mean_size": 10.0, "mean_absolute_difference_in_changes_between_members_as_percent_of_their_mean_size": 52.0}}}]}